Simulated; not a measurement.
{"formula": "CaNpTiO6", "space_group": "P-31c", "property": "electric field gradients and quadrupole couplings", "method": {"name": "r²SCAN+U (U = 1 eV on Np and 1.4 eV on Ti)", "program": "dft", "known_error": "In our tests on 74 crystals, none a known magnet or with a U, 83 quadrupole couplings lay typically 10% from the measured ones, but small ones can be far off, and in four salts with nearly degenerate d orbitals Fe's Mössbauer splittings were mostly 1.6 to 3 times too large."}, "notes": ["The gradients are for atoms at rest. Vzz is the tensor's principal value of largest size. A coupling is the size of eQVzz/h, for the isotope's tabulated quadrupole moment Q (Stone, IAEA, INDC(NDS)-0833, 2021).", "Spin–orbit coupling is left out, which can move the gradients at and beside Np. In our tests it moved some heavy elements' by next to nothing, and Bi's in Bi₂Se₃ by over half.", "The gradients are those of the magnetic state, whose order, uneven filling of the orbitals or slight distortion can give a site a gradient or an asymmetry that the structure's symmetry forbids. Where it makes a site's atoms differ, the largest is given. An NQR line leaves out the hyperfine field of that order, which would split it.", "The remaining notes are on the crystal's structure and ground state.", "The ground state's moments on neptunium are the spins alone, without the orbital moments that spin–orbit coupling brings. The real moments on neptunium, and their order, may be quite different, or they may vanish.", "With spin–orbit coupling a gap in r²SCAN+U is usually too narrow, so it needn't be nearer the real one than the gap without.", "r²SCAN+U can choose the wrong magnetic order, or give one to a crystal that really has none."], "caution": "The crystal's structure or ground state is in some doubt; see the notes after the results.", "values": {"sites": {"Ca": {"Vzz_1e21_V_per_m2": -0.125, "asymmetry": 0.0, "isotope": "43Ca", "quadrupole_coupling_size_MHz": 0.123, "highest_NQR_line_MHz": 0.026}, "Np": {"Vzz_1e21_V_per_m2": null}, "Ti": {"Vzz_1e21_V_per_m2": 1.48, "asymmetry": 0.0, "Vzz_axis": "along c", "isotope": "49Ti", "quadrupole_coupling_size_MHz": 8.81, "highest_NQR_line_MHz": 1.89}, "O": {"Vzz_1e21_V_per_m2": -2.63, "asymmetry": 0.64, "isotope": "17O", "quadrupole_coupling_size_MHz": 1.63, "highest_NQR_line_MHz": 0.458}}}, "structure": {"cell": {"a": 5.382, "c": 9.768}, "sites": [["Ca", "2b", 0, 0, 0], ["Np", "2c", "1/3", "2/3", 0.25], ["Ti", "2d", "2/3", "1/3", 0.25], ["O", "12i", 0.0123, 0.3709, 0.6418]], "relaxed_in": "r²SCAN+U (U = 1 eV on Np and 1.4 eV on Ti)", "starting_structure": "a calculated one from the Alexandria database"}, "ground_state": {"method": "r²SCAN+U", "program": "dft", "energy_above_hull_meV_per_atom": 38, "magnetic_order": "ferromagnetic", "kind_of_order_is_decided_in_this_method": false}, "notes_on_the_results": {"notes": ["In 10²¹ V/m², Vzz comes out as +44.3 (asymmetry 0.00) at Np. That isn't given as a value, since the f shell may be partly filled, and this calculation can't be relied on for which of its orbitals are filled.", "The remaining notes are on the crystal's structure and ground state.", "The magnetic order is undecided, since the lowest states are too close to rank with confidence.", "The gap depends on the order: in r²SCAN+U and on the same k-points, another state, with opposed spins and no net moment, has a gap that is 0.10 eV wider.", "The electrons with a U may settle in several states, and this is the lowest that a search found in this cell."]}, "run_times": {"this_property": ["r²SCAN+U single point with electric field gradients (18 atoms, 196 k-points, spin-polarised): 18 s on 16 vCPUs (Intel Xeon)."]}}